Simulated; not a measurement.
{"formula": "B4C", "space_group": "R-3m", "property": "the elastic constants, and the bulk, shear and Young's moduli", "method": {"name": "small strains, starting from the crystal as relaxed in vdW-DF2", "program": "VASP 6.6.1", "run_in": "vdW-DF2", "as_run": ["VASP strained the relaxed crystal, in vdW-DF2."], "in_general": "The cell is strained slightly along each independent direction, its atoms are relaxed, and the elastic constants are read from the stresses, in the ground state's own method and magnetic order. The moduli are Hill's means for a dense polycrystal at 0 K. They say how a perfect crystal gives at first, and nothing of when it yields or breaks. Our DFT code, VASP or ABINIT gives the forces and stresses, and our own scripts fit the constants to them. Outside our DFT code they also relax the atoms, and they correct VASP's stress for its cutoff.", "caveats": ["This is the ideal B₁₂(CCC) structure that was first published. Real boron carbide has mostly B₁₁C icosahedra and C–B–C chains, and a model of that is calculated apart."]}, "notes": ["VASP strained the relaxed crystal, in vdW-DF2."], "structure": {"cell": {"a": 5.681, "c": 12.166}, "sites": [["B", "18h", 0.1081, 0.8919, 0.386], ["B", "18h", 0.1668, 0.8332, 0.1405], ["C", "3a", 0, 0, 0], ["C", "6c", 0, 0, 0.1092]], "relaxed_in": "vdW-DF2", "starting_structure": "a calculated one from the Materials Project"}, "values": {"bulk_modulus_in_GPa": 214, "shear_modulus_in_GPa": 187, "Young's_modulus_in_GPa": 434}, "notes_on_the_results": {"notes": ["Elastic constants in GPa (atoms relaxed under strains of about 1%, x along a and y in the plane of a and b): C₁₁ = 491, C₁₂ = 86.3, C₁₃ = 63.8, C₃₃ = 519, C₄₄ = 157, C₁₄ = 8.1.", "A polycrystal, by Hill's mean: bulk modulus 214 GPa, shear modulus 187 GPa, Young's modulus 434 GPa, Poisson's ratio 0.16."]}, "run_times": {"this_calculation": ["The learned potential PET-OMat, finite-difference Hessian to precondition DFT's relaxation, 5 runs (15 atoms): 12 to 14 s each on 4 vCPUs (AMD EPYC), summing to 65 s.", "VASP, vdW-DF2 relaxation in a fixed cell for the elastic constants, 5 runs (15 atoms, 175 k-points): from 58 s (2 steps) to 2.7 min (3 steps) on 32 vCPUs, summing to 8.2 min.", "Together these used 4.5 vCPU-hours."]}}